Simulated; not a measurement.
{"formula": "Ag6Ga3Al2", "space_group": "R-3m", "property": "electric field gradients and quadrupole couplings", "method": {"name": "r²SCAN", "program": "dft", "known_error": "In our tests on 74 crystals, 83 quadrupole couplings of various elements lay typically 10% from the measured ones, and within 25% four times in five, though small ones can be far off."}, "notes": ["The gradients are for atoms at rest. Vzz is the tensor's principal value of largest size. A coupling is the size of eQVzz/h, for the isotope's tabulated quadrupole moment Q (Stone, IAEA, INDC(NDS)-0833, 2021). A site's number counts its element's sites in the structure's order."], "structure": {"cell": {"a": 2.938, "c": 74.219}, "sites": [["Ag", "6c", 0, 0, 0.0915], ["Ag", "6c", 0, 0, 0.1828], ["Ag", "6c", 0, 0, 0.3638], ["Ga", "3a", 0, 0, 0], ["Ga", "6c", 0, 0, 0.2725], ["Al", "6c", 0, 0, 0.4545]], "relaxed_in": "r²SCAN", "starting_structure": "a calculated one from the Alexandria database"}, "values": {"sites": {"Ag1": {"Vzz_1e21_V_per_m2": -1.55, "asymmetry": 0.0}, "Ag2": {"Vzz_1e21_V_per_m2": -1.04, "asymmetry": 0.0}, "Ag3": {"Vzz_1e21_V_per_m2": -1.07, "asymmetry": 0.0}, "Ga1": {"Vzz_1e21_V_per_m2": -3.89, "asymmetry": 0.0, "isotope": "69Ga", "quadrupole_coupling_size_MHz": 16.1, "highest_NQR_line_MHz": 8.05}, "Ga2": {"Vzz_1e21_V_per_m2": -4.09, "asymmetry": 0.0, "isotope": "69Ga", "quadrupole_coupling_size_MHz": 16.9, "highest_NQR_line_MHz": 8.46}, "Al": {"Vzz_1e21_V_per_m2": -0.91, "asymmetry": 0.0, "Vzz_axis": "along c", "isotope": "27Al", "quadrupole_coupling_size_MHz": 3.21, "highest_NQR_line_MHz": 0.964}}}, "ground_state": {"method": "r²SCAN", "program": "dft", "energy_above_hull_meV_per_atom": 65, "magnetic_order": "none"}, "notes_on_the_results": {"notes": ["By Löwdin's projections, Al's p orbital along the axis of Vzz holds 0.97 electrons, and the two across it 0.73 each on average. These counts move charge from anions to cations, so they compare only between sites with like neighbours, and to about 0.03 electron. In our tests such counts followed large changes of a gradient, but not always those of about 10%.", "At Ag1, Ag2, Ag3, Ga1 and Ga2, a coarser mesh of k-points may change the gradient by up to a quarter, or by 0.04 × 10²¹ V/m² where it is small."]}, "run_times": {"this_property": ["r²SCAN single point with electric field gradients (11 atoms, 1,156 k-points): 8 s on 16 vCPUs (AMD EPYC).", "r²SCAN single point with electric field gradients (11 atoms, 625 k-points): 42 s on 4 vCPUs (Intel Xeon).", "r²SCAN single point (11 atoms, 625 k-points): 65 s on 4 vCPUs (Intel Xeon).", "Together these used 9.3 vCPU-minutes."]}}